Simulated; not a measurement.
{"formula": "Sr5Cr2N6", "space_group": "C2/c", "property": "refractive index and optical absorption", "method": {"name": "r²SCAN by independent particles, moved to HSE06's gap, without excitons, local fields, phonons or spin–orbit coupling", "program": "dft", "known_error": "We have no test on magnets, and in our tests on 54 other crystals with direct gaps over 1.2 eV, it missed the refractive index measured below the gap by 3% on average."}, "notes": ["HSE06 can open a false gap in a magnetic chalcogenide, pnictide or intermetallic compound of V, Cr, Fe, Co or Ni that is really a metal, or make a real gap far too wide: in one of our tests three times the measured one.", "The onsets share the error of HSE06's gap. In our tests on 44 magnetic insulators of 3d metals, HSE06 missed the measured gap, mostly an edge of absorption, by 0.7 eV on average, and was usually too wide.", "Coordinates of k are in the reciprocal axes of the conventional cell.", "The remaining notes are on the crystal's structure and ground state.", "r²SCAN can choose the wrong magnetic order, or give one to a crystal that really has none."], "caution": "Some of these results are doubtful; see the notes after them.", "values": {"refractive_index_at_long_wavelengths": 2.65, "electronic_permittivity": 7.02, "refractive_index_at_589_nm": 2.91, "refractive_index_at_589_nm_by_polarisation": {"at 22° from c": 2.86, "along b": 2.83, "at 34° from a": 3.14}, "birefringence_at_long_wavelengths": 0.175, "birefringence_at_589_nm": 0.312, "abbe_number": null, "onset_of_direct_absorption_at_1_per_μm_eV": 1.8, "onset_above_band_gap_eV": 0.37, "onset_of_direct_absorption_at_10_per_μm_eV": 1.91, "direct_absorption_at_589_nm_per_μm": 30, "efficiency_of_an_ideal_solar_cell_0.5_μm_thick_by_direct_absorption_percent": 25.5}, "structure": {"cell": {"a": 10.252, "b": 6.514, "c": 13.527, "beta": 101.35}, "sites": [["Sr", "4e", 0, 0.1128, 0.25], ["Sr", "8f", 0.0684, 0.2348, 0.9969], ["Sr", "8f", 0.1583, 0.4159, 0.7161], ["Cr", "8f", 0.2246, 0.3628, 0.4277], ["N", "8f", 0.0636, 0.4477, 0.3724], ["N", "8f", 0.1509, 0.0483, 0.6427], ["N", "8f", 0.2234, 0.0668, 0.436]], "relaxed_in": "r²SCAN", "starting_structure": "a calculated one from the Materials Project"}, "ground_state": {"method": "r²SCAN", "program": "dft", "energy_above_hull_meV_per_atom": 67, "magnetic_order": "antiferromagnetic"}, "notes_on_the_results": {"notes": ["Every transition is moved up by 1.20 eV, which makes the least direct gap 1.43 eV, as in HSE06. That is also its band gap.", "The transition across r²SCAN's least direct gap, at the zone-boundary point k = (1, 0, 0), is forbidden or nearly so: its Kane energy 2|p|²/m is under 0.01 eV. The first transition at that point whose mean Kane energy is 1 eV or more lies 1.74 eV higher.", "Direct absorption that is under 1 per μm, but can still matter in a thick piece, begins at the least direct gap of 1.43 eV.", "Some polarisation reaches 1 per μm at 1.49 eV, and at 1.82 eV all of them do, a spread of 0.33 eV. The first polarisation lies at 3° from a and the last along b, 90° apart. In between, the strongest absorption falls back to 0.89 per μm, at 1.70 eV.", "Up to 8 eV, the mean ε₂, smoothed by 0.1 eV, has peaks of 7.2 at 2.1 eV, 4.9 at 2.8 eV, 6.5 at 5.7 eV and 6.5 at 6.9 eV.", "Light of 589 nm lies above the direct gap, so the index there is the real part of a complex one, which we haven't tested and which can change fast with the wavelength. The mean index doesn't rise from 656 nm to 486, where it is 3.77 and 2.82, so it has no Abbe number.", "Sunlight (AM1.5G) offers 31.7 mA/cm² above the band gap of 1.43 eV, of which a film 500 nm thick on a mirror, with no reflection at its front, absorbs 24.6. With only the radiative loss of a perfect absorber with that gap, a film's efficiency would be 25.5%. That is as uncertain as the absorption near the edge.", "The shift exceeds the gap that it corrects, so the strength of the absorption near the edge is uncertain. Where that absorption is strong, the index is uncertain too, even at long wavelengths. In a magnet one shift for all transitions is crude, and those within an ion's own shell, which colour many such crystals, are missing.", "The remaining notes are on the crystal's structure and ground state.", "Calculated moments can open a gap as narrow as this crystal's in one that is really a metal, as r²SCAN's do in TaSe₂, though a real gap may also be wider."]}, "run_times": {"this_property": ["HSE06 single point with band energies (26 atoms, 24 k-points, bands at 5 k-points, spin-polarised): 2.1 min on 16 vCPUs (AMD EPYC).", "r²SCAN single point with independent-particle optics (26 atoms, 100 k-points, 267 bands, k·p interpolation between the k-points, spin-polarised): 3.1 min on 16 vCPUs (AMD EPYC).", "r²SCAN single point with independent-particle optics (26 atoms, 100 k-points, 1 k-point for the optics, 101 empty bands, spin-polarised): 2.5 min on 16 vCPUs (AMD EPYC).", "Together these used 2.0 vCPU-hours."]}}